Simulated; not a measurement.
{"formula": "Y3FeAg", "space_group": "P2_1/m", "property": "orbital make-up of the electronic states", "method": {"name": "r²SCAN, with Löwdin's projections of the states", "program": "our DFT code", "known_error": "In our tests on 61 crystals, our DFT code and VASP agreed within 0.05 eV on a centre and 1 point on a share nine times in ten, but another choice of orbitals often changes a share by 10 to 60% of itself, and typically moves a centre by 0.1 eV, or by 0.3 for an early metal's d and 0.7 for a metal's p."}, "notes": ["Our DFT code projects the states on free atoms' orbitals, made orthogonal by Löwdin's method, and our own script averages over energy, so counts and shares are approximate.", "A shell's centre is the mean energy of the middle 80% of its filled states, over all its element's atoms, and its marks are the means around their 10% and 90% points. Its count includes its share of the bonds, so a formally empty shell has one too.", "Energies are from the Fermi level, and states are counted down to −12 eV, or −17 for Y 4d. A shell may have gaps between its marks, so its centre is a mean and needn't be a level. Weight in a distant band can pull a mark far out, and the centre too.", "Densities of states are of both spins, and are converged to about 5%, except beside narrow peaks and in dips. Those at the Fermi level are averaged over about 0.1 eV, so beside a steep edge they take in its tail.", "The rest of the states lies in shells that aren't named, such as most elements' outer s, or in no orbital, as between the atoms. Most metals' empty p shells aren't projected on, so their neighbours' counts and shares take in part of that weight.", "The d shell of Y is wide enough to take in part of the neighbours' states, so its weight in the filled states and at the Fermi level can be too high.", "The remaining notes are on the crystal's structure and ground state.", "r²SCAN puts the magnetic metals Cr, Fe and Co too low in energy beside many of their compounds, so one that has been made can seem unstable, most of all where that element is among its competing phases.", "r²SCAN can give a metal moments that are too large, or that the real one lacks, and can choose the wrong order."], "caution": "The crystal's structure or ground state is in some doubt; see the notes after the results.", "structure": {"cell": {"a": 8.472, "b": 3.701, "c": 8.568, "beta": 109.3}, "sites": [["Y", "2e", 0.0603, 0.25, 0.1881], ["Y", "2e", 0.5905, 0.25, 0.8393], ["Y", "2e", 0.7722, 0.25, 0.4329], ["Fe", "2e", 0.4159, 0.25, 0.4319], ["Ag", "2e", 0.2277, 0.25, 0.8596]], "relaxed_in": "r²SCAN", "starting_structure": "a calculated one from the Alexandria database"}, "values": {"filled_shells": {"Y 4d": {"electrons_per_atom": 2.1, "centre_eV": -1.41, "lower_mark_eV": -3.8, "upper_mark_eV": -0.2}, "Fe 3d": {"electrons_per_atom": 6.8, "centre_eV": -2.37, "lower_mark_eV": -3.6, "upper_mark_eV": -0.8}, "Ag 4d": {"electrons_per_atom": 9.7, "centre_eV": -5.32, "lower_mark_eV": -5.5, "upper_mark_eV": -5.1}}, "states_at_the_fermi_level_per_eV_per_atom": 0.65, "mean_states_per_eV_per_atom_in_ranges_from_the_fermi_level": {"−1.5 to 0 eV": 0.89, "−0.3 to 0 eV": 0.87, "0 to 0.3 eV": 0.79, "0 to 1.5 eV": 1.14}, "shares_at_the_fermi_level_percent": {"Y 4d": 65, "Fe 3d": 14, "Ag 4d": 1, "the rest": 19}, "states_at_the_fermi_level_per_eV_per_atom_of_its_element": {"Y 4d": 0.71, "Fe 3d": 0.46, "Ag 4d": 0.033}}, "ground_state": {"method": "r²SCAN", "program": "our DFT code", "energy_above_hull_meV_per_atom": 61, "magnetic_order": "antiferromagnetic"}, "notes_on_the_results": {"notes": ["Within 1.5 eV of the Fermi level the density of states, per eV and atom and averaged over about 0.1 eV, is highest (1.58) at +0.85 eV. Within 1.5 eV of the Fermi level it is lowest (0.65) at the Fermi level.", "The remaining notes are on the crystal's structure and ground state.", "Against the structure on which the magnetic orders were first compared, the lowest one's relaxation strains the crystal by up to 1.7% and shifts atoms by up to 0.09 Å."]}, "run_times": {"this_property": ["Our DFT code, r²SCAN single point with density of states (20 atoms, 150 k-points, 720-point k-mesh for the density of states, spin-polarised): 6.2 min on 16 vCPUs (AMD EPYC)."]}}